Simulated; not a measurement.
{"reaction": "AlCl2(OtBu) → AlCl2(OH) + Me2C=CH2", "what": "Loss of an alkene from OtBu in (tert-butoxo)dichloroaluminium, in the gas", "ligands": {"OtBu": "tert-butoxo", "OH": "hydroxo"}, "about": "Each species is calculated as one uncharged molecule in vacuum, in its lowest form found, whatever its form in a real solid, liquid or vapour. Molecules are chosen to fill series, and some have never been made.", "series": ["Loss of an alkene from OtBu in MCl2(OtBu), in the gas", "Loss of an alkene from X in AlCl2X, in the gas", "Loss of an alkene from OtBu in Al(OtBu)Z2, in the gas"], "method": {"program": "The DFT code, in Gaussian basis sets, with all electrons and scalar relativity (X2C).", "structures": "Shapes, conformers and spins were searched with the learned potential OrbMol-v2. The lowest few of each spin were then relaxed in PBE0-D3(BJ), which also gave the harmonic vibrations. That used x2c-TZVPPall on C and H, and the energies' basis on other atoms.", "energies": "Single points on those structures, each with a search for lower electronic states, in x2c-TZVPPall (quadruple zeta from K on) with added diffuse functions, and with no counterpoise correction. Open shells are unrestricted, and so is a singlet where that lowers it. Each species has the spin that is lowest in ωB97M-V, which is the main method. ωB97M(2) is a double hybrid.", "CCSD(T)": "On restricted Hartree–Fock orbitals, in x2c-TZVPPall, plus MP2's change on going to x2c-QZVPPall with added diffuse functions. Hf to Hg instead have cc-pwCVTZ-PP and cc-pwCVQZ-PP, with core potentials. The valence is correlated, with any shells just under it, and the rest is frozen. It isn't extrapolated to a complete basis.", "thermal_terms": "An ideal gas at 1 bar, of rigid rotors with PBE0-D3(BJ)'s unscaled harmonic vibrations. The entropy of modes under about 100 cm⁻¹ is damped by Grimme's formula. Only one conformer counts, so entropies and free energies of floppy molecules are rough. All the methods share these terms, and the spin–orbit shift.", "charges_and_bond_orders": "Intrinsic charges and spin populations come from the DFT code's own form of intrinsic atomic orbitals, and bond orders are Wiberg–Mayer indices in similar orbitals.", "spin_orbit_coupling": "Only degenerate radicals' first-order lowering is counted, from their PBE0 orbitals, or for a free atom from the DFT code's built-in PBE atom."}, "check_against_measurements": "This kind of step is unchecked, as the check had no such case. On 16 measured enthalpies of reductive elimination (of H2, CH4, SiH4 or a halogen, mostly from groups 13 and 14), ωB97M-V is off by a mean of 11 kJ/mol (3.7%), and passes the marks that were set beforehand.", "check_of_the_search": "Of 139 random reactions that were searched again, with 2.5 times the effort and other random starts, 0 of 263 species and 2 of 32 saddles came out over 4 kJ/mol lower. The largest fall in a barrier was 41 kJ/mol (13%). The reaction enthalpies moved by a mean of 0.1 kJ/mol (0.04%). That leaves out 1 whose repeat hadn't ended.", "products_less_reactants": {"enthalpy_at_298_K_kJ_per_mol": {"ωB97M-V": 62.2, "PBE0-D3(BJ)": 66.6, "r²SCAN-D4": 63.0, "ωB97M(2)": 63.6, "CCSD(T)": 58.7}, "agreement": "The 5 values agree on its sign. They span 8 kJ/mol, or 13% of ωB97M-V's.", "its_parts_kJ_per_mol": {"ωB97M-V electronic energy": 72.3, "spin–orbit shift": 0.0, "PBE0-D3(BJ) zero-point energy": -12.0, "heating to 298 K": 1.9}, "PBE0-D3(BJ)_entropy_at_298_K_J_per_mol_K": 183, "ωB97M-V_Gibbs_energy_at_1_bar_kJ_per_mol": {"298 K": 8, "500 K": -32, "700 K": -72}, "D3(BJ)_dispersion's_part_of_PBE0's_value_kJ_per_mol": 13.8}, "barrier": {"path": "One step, in the reactant's spin, in which a hydrogen moves from the alkyl group's second carbon to the ligand's donor atom, whose bond to that group breaks. No other mechanism was searched, and one may be faster.", "search": "It's the lowest found in 24 tries with the learned potential OrbMol-v2, refined in PBE0-D3(BJ). Only the potential's own saddle, which lies close by, was followed downhill to both sides.", "check_against_measurements": "This kind of step is unchecked, as the check had no such case. A check on 9 measured activation energies (of β-hydride elimination from alkyls of B, Al and Ga, and of the decay of SiH4, Si2H6 and GeH4) missed its marks, as only 5 gave a saddle in PBE0. With ωB97M-V added for such saddles, 9 of the same cases give one, and ωB97M-V is off by a mean of 10 kJ/mol (6.3%), and most on Si2H6, whose saddle lies under its products. Its changes between like molecules are 83% off, and too few are clear for a verdict.", "from_the_separate_reactants_to_the_saddle_without_tunnelling": {"enthalpy_at_298_K_kJ_per_mol": {"ωB97M-V": 232.4, "PBE0-D3(BJ)": 226.2, "r²SCAN-D4": 209.9, "ωB97M(2)": 234.1, "CCSD(T)": 242.2}, "agreement": "The 5 values agree on its sign. They span 32 kJ/mol, or 14% of ωB97M-V's.", "its_parts_kJ_per_mol": {"ωB97M-V electronic energy": 250.4, "spin–orbit shift": 0.0, "PBE0-D3(BJ) zero-point energy": -19.1, "heating to 298 K": 1.2}, "PBE0-D3(BJ)_entropy_at_298_K_J_per_mol_K": 12, "ωB97M-V_Gibbs_energy_at_1_bar_kJ_per_mol": {"298 K": 229, "500 K": 227, "700 K": 225}, "D3(BJ)_dispersion's_part_of_PBE0's_value_kJ_per_mol": 0.1}, "saddle_in_PBE0-D3(BJ)": {"imaginary_wavenumber_cm⁻¹": 1368, "breaking": [{"bond": "C–H", "length_Å": 1.245, "order": 0.53}, {"bond": "O–C", "length_Å": 2.185, "order": 0.24}], "forming": [{"bond": "O–H", "length_Å": 1.426, "order": 0.24}], "moving_hydrogen's_intrinsic_charge_e": 0.34, "centre's_intrinsic_charge_e": 1.13, "atoms_Å": "Al 0.000 0.000 0.000; Cl 0.668 1.977 0.302; Cl -1.290 -0.268 -1.624; C 1.111 -0.349 3.651; C 1.849 -1.295 2.785; C 3.084 -0.815 2.127; C 1.531 -2.670 2.793; O 0.534 -1.165 1.044; H 1.077 0.651 3.224; H 1.656 -0.297 4.603; H 0.104 -0.704 3.861; H 2.979 0.203 1.758; H 3.389 -1.478 1.320; H 3.875 -0.823 2.888; H 0.850 -2.326 1.808; H 2.294 -3.364 2.459; H 0.860 -3.026 3.567"}}, "rates": {"method": "Transition-state theory for this one path, with no tunnelling or recrossing. It's capped where the step or its reverse would outrun the collisions of hard spheres 5 Å across. It's the forward rate alone, in the high-pressure limit, so a small molecule at a reactor's pressure can be far slower, and a surface far faster. The rates aren't checked against measurements, and an error of 10 kJ/mol changes one 8-fold at 300 °C. The methods share their entropies, whose error can be tenfold too, and isn't in the spread.", "200 °C": {"log10_of_the_rate_per_s": {"ωB97M-V": -12.1, "PBE0-D3(BJ)": -11.4, "r²SCAN-D4": -9.6, "ωB97M(2)": -12.3, "CCSD(T)": -13.2}, "spread_across_methods_in_powers_of_ten": 3.6, "in_ωB97M-V": {"set_by": "the saddle", "ΔH_kJ_per_mol": 233, "log10_of_the_prefactor_of_exp(−ΔH/RT)_per_s": 13.6}}, "300 °C": {"log10_of_the_rate_per_s": {"ωB97M-V": -7.5, "PBE0-D3(BJ)": -7.0, "r²SCAN-D4": -5.5, "ωB97M(2)": -7.7, "CCSD(T)": -8.4}, "spread_across_methods_in_powers_of_ten": 2.9, "in_ωB97M-V": {"set_by": "the saddle", "ΔH_kJ_per_mol": 233, "log10_of_the_prefactor_of_exp(−ΔH/RT)_per_s": 13.7}}, "400 °C": {"log10_of_the_rate_per_s": {"ωB97M-V": -4.3, "PBE0-D3(BJ)": -3.8, "r²SCAN-D4": -2.6, "ωB97M(2)": -4.5, "CCSD(T)": -5.1}, "spread_across_methods_in_powers_of_ten": 2.5, "in_ωB97M-V": {"set_by": "the saddle", "ΔH_kJ_per_mol": 233, "log10_of_the_prefactor_of_exp(−ΔH/RT)_per_s": 13.8}}}, "species": [{"species": "AlCl2(OtBu)", "name": "(tert-butoxo)dichloroaluminium", "formula": "C4H9AlCl2O", "spin": "singlet", "starts_relaxed": {"by the learned potential": 32, "by DFT, until clearly higher": 2}, "in_PBE0-D3(BJ)": {"bonds_to_the_centre": [{"ligand": "Cl", "count": 1, "distances_Å": {"Al–Cl": 2.083}, "bond_order": 0.93, "relaxed_force_constant_N_per_m": 265, "ligand's_intrinsic_charge_e": -0.37}, {"ligand": "Cl", "count": 1, "distances_Å": {"Al–Cl": 2.073}, "bond_order": 0.97, "relaxed_force_constant_N_per_m": 277, "ligand's_intrinsic_charge_e": -0.36}, {"ligand": "OtBu", "count": 1, "distances_Å": {"Al–O": 1.661}, "bond_order": 0.83, "relaxed_force_constant_N_per_m": 438, "ligand's_intrinsic_charge_e": -0.45}], "angles_degrees": {"Cl–Al–Cl": [118], "Cl–Al–O": [119, 123]}, "centre's_charge_e": {"intrinsic": 1.17, "Bader": 2.45}, "dipole_moment_D": 2.27, "highest_filled_level_eV": -8.49, "orbital_gap_eV": 7.47, "zero_point_energy_kJ_per_mol": 340.1, "entropy_at_298_K_J_per_mol_K": 430, "strongest_harmonic_infrared_bands_[cm⁻¹,km/mol]": [[611, 190], [1105, 251], [1231, 214], [1392, 48], [3139, 76]], "atoms_Å": "Al 0.000 0.000 0.000; Cl 0.613 1.981 0.197; Cl -1.221 -0.499 -1.599; C 0.639 -0.460 3.336; C 1.224 -1.343 2.243; C 2.661 -0.946 1.942; C 1.145 -2.808 2.640; O 0.445 -1.197 1.062; H 0.685 0.592 3.046; H 1.193 -0.578 4.269; H -0.403 -0.729 3.519; H 2.716 0.105 1.648; H 3.059 -1.559 1.131; H 3.295 -1.085 2.820; H 0.109 -3.094 2.823; H 1.539 -3.437 1.840; H 1.724 -2.995 3.546"}}, {"species": "AlCl2(OH)", "name": "dichloro(hydroxo)aluminium", "formula": "HAlCl2O", "spin": "singlet", "starts_relaxed": {"by the learned potential": 24, "by DFT, until clearly higher": 3}, "in_PBE0-D3(BJ)": {"bonds_to_the_centre": [{"ligand": "Cl", "count": 2, "distances_Å": {"Al–Cl": 2.069}, "bond_order": 0.96, "relaxed_force_constant_N_per_m": 283, "ligand's_intrinsic_charge_e": -0.36}, {"ligand": "OH", "count": 1, "distances_Å": {"Al–O": 1.676}, "bond_order": 0.81, "relaxed_force_constant_N_per_m": 431, "ligand's_intrinsic_charge_e": -0.49}], "angles_degrees": {"Cl–Al–Cl": [120], "Cl–Al–O": [118, 122]}, "centre's_charge_e": {"intrinsic": 1.22, "Bader": 2.45}, "dipole_moment_D": 1.59, "highest_filled_level_eV": -9.34, "orbital_gap_eV": 8.05, "zero_point_energy_kJ_per_mol": 44.8, "entropy_at_298_K_J_per_mol_K": 323, "strongest_harmonic_infrared_bands_[cm⁻¹,km/mol]": [[354, 110], [587, 106], [666, 291], [906, 110], [3973, 109]], "atoms_Å": "Al 0.000 0.000 0.000; Cl -0.350 0.866 -1.847; Cl 1.867 -0.804 0.431; O -1.251 -0.030 1.116; H -1.171 -0.408 1.988"}}, {"species": "Me2C=CH2", "name": "isobutene", "formula": "C4H8", "smiles": "C=C(C)C", "spin": "singlet"}], "run_times": ["search over shapes, conformers and spins, with the learned potential OrbMol-v2, 3 runs (5 to 17 atoms): 18 to 87 s each on 4 vCPUs (AMD EPYC, Intel Xeon).", "PBE0-D3(BJ) relaxations and vibrations, in the DFT code (17 atoms): 78 s on 8 vCPUs (AMD EPYC).", "single points in four functionals, with PBE0's charges and bond orders, in the DFT code, 2 runs (17 atoms): 58 to 86 s each on 8 vCPUs (AMD EPYC).", "PBE0-D3(BJ) relaxations and vibrations, in the DFT code, 2 runs (5 to 12 atoms): 16 to 56 s each on 4 vCPUs (AMD EPYC).", "single points in four functionals, with PBE0's charges and bond orders, in the DFT code, 2 runs (5 to 12 atoms): 35 to 53 s each on 4 vCPUs (AMD EPYC).", "CCSD(T) in a triple-zeta basis, and MP2 in a quadruple-zeta one, in the DFT code, 2 runs (17 atoms): 222 to 304 s each on 16 vCPUs (AMD EPYC).", "CCSD(T) in a triple-zeta basis, and MP2 in a quadruple-zeta one, in the DFT code, 2 runs (5 to 12 atoms): 10 to 16 s each on 8 vCPUs (AMD EPYC).", "search for the saddle point, with the learned potential OrbMol-v2 (17 atoms): 153 s on 4 vCPUs (Intel Xeon).", "PBE0-D3(BJ) saddle search and vibrations, in the DFT code (17 atoms): 95 s on 8 vCPUs (AMD EPYC)."]}